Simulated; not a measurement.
{"material": "amorphous SiO₂/largely crystalline HfO₂ with an oxide layer of 75% Y and 25% Ga", "family": "dipole layers between amorphous silica and largely crystalline hafnia", "design": {"dopant": "Ga", "codopant": "Y", "share": 75}, "added_cations_1e14_per_cm2": {"Ga": 1.81, "Y": 5.44}, "method": "Learned potentials made this structure. NEP89 quenched the two films, and PET-MAD relaxed them, and then, with every mass set to 25 u, melted the middle of the stack at 5000 K, held it at 3200 K for 4.5 ps, cooled it to 1400 K in 9 ps and then to 100 K, and relaxed it. r²SCAN at 500 eV (PAW, Γ point, dipole correction) then relaxed it for up to 12 steps, towards 0.12 eV/Å. Atoms tagged 0 stayed where the potentials put them, and those tagged 2 moved as one body. The undoped stacks' and crystalline oxides' values were calculated beforehand in the DFT code, with the same PAW files. A threshold shift is the vacuum step of a blank, which is the same stack with a layer of HfO₂, less this stack's.", "check_against_measurements": "This method missed its check: for six elements, differences between mean shifts were 0.32 V off, where 0.25 was allowed and predicting no change gives 0.44. That supports a large change's direction, and not its size. The other quantities are unchecked. No measured shift was compared for Ga. Measured with Y alone, in other stacks: −0.14 V for 0.1 nm of its oxide, and −0.22 V for 0.7 nm (Zheng et al., IEEE Transactions on Electron Devices, 2022).", "limits": "There is no silicon channel, gate metal or fixed charge, and the layer was put at the interface by hand. The potentials have no explicit long-range electrostatics. PET-MAD's energies favour large dipoles more than r²SCAN's do, so it probably exaggerates differences between layers. The slab's free faces can set its gap. The melt's height is fixed by an assumed volume for each oxide, which the added thickness mostly repeats.", "note": "This is one small glass. Its step scatters from glass to glass by 0.6 to 1.2 V, depending on the layer, so only the mean of many is a prediction. A state's shares are as the DFT code divides it among the atoms, and another division would give other shares.", "zero_of_the_shifts": "The blank only adds HfO₂ to HfO₂, which should shift nothing, yet its vacuum step lies 0.26 ± 0.05 V from that of the stack with no layer, for an unknown cause. So the zero of these shifts is unsure by about that much, and those from the blank were mostly more negative than the measured ones. This layer's mean shift is negative from the blank and positive from the stack with no layer, so the calculation doesn't show which way it moves a threshold.", "threshold_shift_of_all_cells_V": {"mean": -0.229, "standard_error": 0.067, "cells": 128, "mean_from_the_stack_with_no_layer": 0.036}, "r2SCAN": {"vacuum_step_hafnia_less_silica_eV": -1.267, "slab_gap_eV": 4.392, "highest_filled_state_shares": {"O": 0.95, "Si": 0.04, "Hf": 0.0, "Y": 0.01, "Ga": 0.0}, "lowest_empty_state_shares": {"O": 0.4, "Si": 0.0, "Hf": 0.6, "Y": 0.0, "Ga": 0.0}, "threshold_shift_V": -0.277, "largest_force_left_eV_per_angstrom": 0.088, "dopants": {"Ga": {"effective_coordination_number": 4.64, "oxygen_bond_angstrom": 1.92, "share_of_its_oxygens_on_Si": 0.22, "share_of_its_oxygens_on_Hf": 0.44}, "Y": {"effective_coordination_number": 4.97, "oxygen_bond_angstrom": 2.257, "share_of_its_oxygens_on_Si": 0.43, "share_of_its_oxygens_on_Hf": 0.57}}, "Si_O_Si_bridges": 41, "oxygens_on_one_Si": 15, "O_O_bonds": 0}, "structure_from_the_learned_potentials": {"cell_angstrom": [10.5, 10.5, 29.0], "elements": "O Si Si Si O O O Si O O O O O O O Si O O Si Si O O Si O O Si O O Si O Si O Si O Si O O O Si O O O O O Si Si O O O Si O O O O Si O O Si O O O O O Si O Si O Si Si Si O O O O O Hf O Hf O O Hf Hf Hf Hf Hf O O O Hf O O O O Hf O Hf O O O O O O O O O O O O O Hf O Hf Hf O Hf Hf O O O O Hf Hf O O O Hf O O Hf O Hf Hf Hf O O O Hf O O O O Hf O O Y Y O O Y O O Ga Y Y O O O Y O O Ga O O O", "tags": "11101010011010101100010010001110100001111110111101101010100001010011101011112111111121212122222122121222122212212221111121112221112222112212212111111111111111111111", "positions_angstrom": [[7.173, 6.039, 18.414], [5.874, 9.374, 10.171], [8.692, 6.431, 19.054], [6.634, 8.382, 7.391], [2.978, 1.303, 13.547], [3.826, 2.789, 8.706], [6.054, 0.395, 10.59], [9.465, 2.589, 8.159], [0.504, 2.255, 7.695], [9.432, 9.993, 14.352], [1.853, 8.572, 9.305], [0.215, 10.23, 7.652], [6.325, 8.417, 11.379], [9.564, 5.928, 5.971], [4.311, 8.958, 9.914], [0.152, 10.073, 6.017], [9.533, 2.548, 14.75], [7.778, 3.408, 10.801], [8.408, 1.641, 5.722], [4.251, 2.934, 7.166], [5.741, 6.997, 7.393], [2.51, 10.097, 11.522], [5.97, 5.375, 7.314], [7.142, 5.053, 6.25], [7.193, 5.965, 11.033], [5.689, 0.572, 5.984], [8.088, 7.968, 6.848], [10.138, 7.206, 8.282], [0.342, 2.152, 10.605], [5.324, 6.265, 16.391], [6.756, 4.534, 10.355], [8.391, 1.663, 7.357], [3.969, 3.23, 10.279], [6.766, 9.087, 8.833], [2.854, 0.858, 6.03], [1.548, 0.157, 5.357], [4.211, 0.313, 5.314], [1.375, 1.163, 9.83], [0.728, 7.391, 9.413], [0.397, 3.745, 10.514], [5.316, 3.898, 10.813], [9.239, 6.808, 15.77], [2.884, 4.288, 10.827], [4.683, 4.481, 6.867], [0.991, 7.322, 12.105], [2.866, 8.834, 10.578], [6.073, 6.613, 13.29], [9.466, 1.895, 9.723], [3.076, 2.492, 6.105], [6.541, 3.458, 16.415], [2.541, 7.632, 11.647], [6.43, 4.784, 8.749], [0.002, 7.652, 10.835], [9.149, 4.119, 7.762], [7.033, 7.178, 12.114], [2.651, 0.53, 7.64], [1.449, 5.944, 9.536], [9.586, 7.378, 6.748], [9.504, 0.503, 5.323], [8.792, 3.213, 5.323], [6.974, 1.133, 5.133], [3.66, 1.894, 11.131], [6.045, 9.573, 6.478], [2.571, 1.112, 11.993], [5.433, 1.809, 7.02], [8.686, 4.574, 6.268], [9.187, 10.26, 11.807], [9.396, 9.133, 12.927], [1.446, 4.944, 10.8], [1.196, 0.878, 8.274], [0.364, 8.303, 13.224], [10.424, 8.464, 5.851], [1.299, 2.414, 20.063], [0.982, 1.773, 12.098], [1.446, 4.999, 19.897], [4.8, 7.348, 14.575], [10.112, 1.184, 22.052], [3.142, 4.018, 19.639], [4.192, 9.078, 14.042], [6.5, 0.449, 18.454], [4.609, 1.234, 18.57], [10.275, 3.978, 19.731], [9.948, 9.04, 19.761], [4.847, 6.665, 18.386], [6.612, 4.963, 23.44], [1.313, 8.241, 20.16], [4.864, 8.915, 23.805], [4.808, 2.558, 20.14], [4.864, 7.547, 22.334], [8.304, 2.695, 20.096], [3.108, 3.712, 21.854], [6.612, 6.43, 22.046], [10.116, 3.712, 21.857], [10.112, 4.961, 23.443], [3.11, 1.183, 22.049], [6.555, 9.344, 19.808], [4.859, 3.665, 23.805], [1.365, 8.911, 23.806], [6.518, 8.394, 15.429], [10.111, 6.431, 22.05], [8.361, 10.266, 20.004], [1.364, 3.664, 23.817], [1.361, 0.854, 23.867], [8.362, 0.858, 23.866], [9.398, 7.831, 18.178], [8.358, 6.109, 23.864], [6.619, 3.71, 21.857], [4.863, 0.856, 23.859], [3.362, 5.251, 17.894], [4.863, 2.297, 22.333], [6.62, 8.96, 21.851], [1.351, 1.474, 18.043], [1.361, 7.546, 22.331], [1.361, 6.108, 23.864], [8.363, 7.548, 22.332], [7.37, 6.818, 16.419], [4.947, 0.381, 16.509], [6.292, 3.362, 18.047], [1.084, 0.615, 16.209], [9.725, 5.367, 18.209], [10.112, 10.208, 23.437], [3.161, 8.989, 19.706], [10.452, 10.448, 18.42], [5.082, 3.45, 15.676], [3.114, 6.432, 22.05], [6.614, 10.211, 23.436], [10.114, 8.96, 21.85], [8.325, 7.67, 20.225], [6.752, 4.197, 19.832], [4.78, 10.312, 20.042], [1.361, 2.299, 22.341], [8.364, 2.301, 22.339], [3.111, 10.208, 23.436], [8.367, 3.666, 23.815], [10.226, 2.823, 17.911], [3.296, 6.02, 14.747], [3.111, 4.96, 23.441], [6.616, 1.182, 22.046], [4.924, 5.155, 19.852], [4.864, 6.108, 23.867], [8.366, 8.914, 23.807], [3.414, 4.587, 16.032], [3.111, 8.96, 21.849], [4.931, 7.802, 20.194], [8.473, 1.324, 18.339], [10.107, 9.118, 16.306], [8.538, 5.217, 20.248], [8.288, 10.282, 16.548], [4.892, 0.509, 14.35], [7.533, 4.718, 16.017], [6.959, 1.021, 13.639], [6.449, 9.791, 16.764], [7.662, 1.335, 11.498], [1.046, 1.951, 14.557], [7.418, 2.112, 16.264], [8.371, 7.848, 12.786], [6.415, 8.332, 17.993], [9.836, 4.517, 16.147], [1.008, 5.683, 12.203], [1.57, 3.793, 15.647], [8.314, 1.113, 14.901], [3.105, 2.658, 17.985], [2.78, 0.195, 18.684], [3.423, 7.968, 18.062]]}, "structure_after_r2SCAN": {"cell_angstrom": [10.5, 10.5, 29.0], "elements": "O Si Si Si O O O Si O O O O O O O Si O O Si Si O O Si O O Si O O Si O Si O Si O Si O O O Si O O O O O Si Si O O O Si O O O O Si O O Si O O O O O Si O Si O Si Si Si O O O O O Hf O Hf O O Hf Hf Hf Hf Hf O O O Hf O O O O Hf O Hf O O O O O O O O O O O O O Hf O Hf Hf O Hf Hf O O O O Hf Hf O O O Hf O O Hf O Hf Hf Hf O O O Hf O O O O Hf O O Y Y O O Y O O Ga Y Y O O O Y O O Ga O O O", "tags": "11101010011010101100010010001110100001111110111101101010100001010011101011112111111121212122222122121222122212212221111121112221112222112212212111111111111111111111", "positions_angstrom": [[6.806, 5.549, 18.498], [5.853, 9.359, 10.162], [8.316, 5.909, 19.128], [6.634, 8.382, 7.391], [2.841, 1.22, 13.604], [3.826, 2.789, 8.706], [6.017, 0.389, 10.563], [9.465, 2.589, 8.159], [0.504, 2.255, 7.695], [9.257, 9.829, 14.401], [1.82, 8.603, 9.328], [0.215, 10.23, 7.652], [6.307, 8.398, 11.363], [9.564, 5.928, 5.971], [4.287, 8.935, 9.927], [0.152, 10.073, 6.017], [9.325, 2.276, 14.794], [7.767, 3.373, 10.816], [8.408, 1.641, 5.722], [4.251, 2.934, 7.166], [5.741, 6.997, 7.393], [2.502, 10.11, 11.532], [5.97, 5.375, 7.314], [7.142, 5.053, 6.25], [7.16, 5.93, 11.017], [5.689, 0.572, 5.984], [8.088, 7.968, 6.848], [10.138, 7.206, 8.282], [0.325, 2.15, 10.59], [5.107, 5.908, 16.386], [6.747, 4.496, 10.349], [8.391, 1.663, 7.357], [3.947, 3.23, 10.282], [6.766, 9.087, 8.833], [2.854, 0.858, 6.03], [1.548, 0.157, 5.357], [4.211, 0.313, 5.314], [1.367, 1.159, 9.83], [0.709, 7.413, 9.419], [0.43, 3.735, 10.491], [5.32, 3.838, 10.804], [9.026, 6.358, 15.752], [2.911, 4.353, 10.789], [4.683, 4.481, 6.867], [0.942, 7.311, 12.108], [2.842, 8.844, 10.595], [5.904, 6.53, 13.196], [9.456, 1.901, 9.714], [3.076, 2.492, 6.105], [6.27, 3.07, 16.459], [2.49, 7.655, 11.673], [6.43, 4.784, 8.749], [-0.035, 7.658, 10.836], [9.149, 4.119, 7.762], [6.938, 7.12, 12.1], [2.651, 0.53, 7.64], [1.438, 5.973, 9.535], [9.586, 7.378, 6.748], [9.504, 0.503, 5.323], [8.792, 3.213, 5.323], [6.974, 1.133, 5.133], [3.572, 1.952, 11.202], [6.045, 9.573, 6.478], [2.496, 1.118, 12.028], [5.433, 1.809, 7.02], [8.686, 4.574, 6.268], [9.094, 10.207, 11.873], [9.28, 9.032, 12.944], [1.449, 4.956, 10.78], [1.196, 0.878, 8.274], [0.267, 8.241, 13.247], [10.424, 8.464, 5.851], [0.87, 1.847, 20.13], [0.891, 1.736, 12.099], [1.145, 4.455, 19.903], [4.672, 7.141, 14.581], [9.767, 0.66, 22.089], [2.878, 3.558, 19.644], [4.135, 8.928, 14.156], [6.2, 0.01, 18.549], [4.278, 0.74, 18.611], [9.942, 3.475, 19.778], [9.603, 8.496, 19.764], [4.572, 6.2, 18.399], [6.267, 4.439, 23.477], [0.969, 7.723, 20.169], [4.518, 8.391, 23.842], [4.512, 2.092, 20.176], [4.518, 7.023, 22.371], [7.95, 2.183, 20.13], [2.762, 3.189, 21.891], [6.266, 5.907, 22.083], [9.77, 3.188, 21.894], [9.766, 4.438, 23.48], [2.765, 0.66, 22.086], [6.211, 8.888, 19.872], [4.514, 3.142, 23.842], [1.019, 8.388, 23.843], [6.394, 7.986, 15.52], [9.766, 5.908, 22.087], [8.064, 9.745, 20.044], [1.019, 3.141, 23.854], [1.016, 0.331, 23.904], [8.017, 0.334, 23.903], [8.875, 7.362, 18.135], [8.013, 5.586, 23.901], [6.274, 3.187, 21.894], [4.518, 0.332, 23.896], [3.145, 4.757, 17.846], [4.517, 1.773, 22.37], [6.274, 8.436, 21.888], [1.033, 0.992, 18.147], [1.016, 7.023, 22.369], [1.016, 5.584, 23.901], [8.017, 7.025, 22.369], [7.202, 6.42, 16.543], [4.704, -0.003, 16.584], [5.911, 2.938, 18.057], [0.798, 0.24, 16.259], [9.411, 4.935, 18.292], [9.767, 9.685, 23.474], [2.83, 8.482, 19.74], [10.142, 9.911, 18.426], [4.852, 3.055, 15.618], [2.768, 5.908, 22.087], [6.269, 9.688, 23.473], [9.769, 8.437, 21.887], [8.031, 7.136, 20.281], [6.392, 3.676, 19.88], [4.438, 9.831, 20.09], [1.016, 1.776, 22.378], [8.019, 1.777, 22.376], [2.766, 9.684, 23.473], [8.022, 3.142, 23.853], [9.915, 2.363, 17.952], [3.128, 5.825, 14.708], [2.766, 4.437, 23.478], [6.27, 0.659, 22.084], [4.59, 4.7, 19.91], [4.518, 5.585, 23.904], [8.02, 8.391, 23.844], [3.229, 4.322, 15.914], [2.766, 8.436, 21.886], [4.606, 7.318, 20.232], [8.192, 0.832, 18.398], [9.825, 8.767, 16.311], [8.184, 4.686, 20.306], [8.007, 9.894, 16.577], [4.736, 0.419, 14.454], [7.289, 4.32, 16.123], [6.775, 0.844, 13.639], [6.189, 9.373, 16.832], [7.577, 1.309, 11.565], [0.826, 1.587, 14.617], [7.147, 1.719, 16.313], [8.277, 7.744, 12.814], [6.076, 7.908, 18.063], [9.617, 4.146, 16.165], [0.984, 5.676, 12.178], [1.386, 3.483, 15.614], [8.098, 0.847, 14.936], [2.772, 2.15, 18.088], [2.457, -0.327, 18.707], [3.133, 7.485, 18.094]]}, "run_times": ["melt and quench of 2 cells with the learned potential PET-MAD, 64 runs (164 atoms): 2,831 to 5,038 s each on 4 vCPUs (AMD EPYC, Intel Xeon).", "r²SCAN relaxation, 128 runs (164 atoms): 103 to 878 s each on 16 vCPUs (AMD EPYC, Intel Xeon).", "HSE06 single point, 4 runs (164 atoms): 434 to 702 s each on 16 vCPUs (AMD EPYC, Intel Xeon)."]}